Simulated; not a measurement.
{"formula": "Nb5Se8", "space_group": "P6_3/mmc", "property": "relaxed structure and formation energy", "method": {"name": "r²SCAN", "program": "dft", "known_error": "On compounds other than oxides and halides in our tests, it missed measured formation enthalpies by 0.06 eV per atom and volumes by 1.6% on average. Its competing phases and elements may have used any of our builds. Put on one zero, their energies agreed within 0.13 meV per atom in nine of ten, but about one magnetic run in fifty ended in another state."}, "notes": ["A learned potential took the relaxation's first steps, and DFT finished it. No distortion of lower symmetry was looked for, except any that an order of spins or orbitals brings, so the crystal may be unstable against one.", "The hull is built from a list of measured and predicted phases of these elements, in the same method. Most of those were relaxed by a learned potential and then loosely by DFT, which in a few left the potential's cell as it was.", "In our tests the cohesive energies of 22 transition metals missed by 0.4 eV per atom on average, and a compound carries its elements' errors in proportion.", "The states at the Fermi level are averaged over about 0.1 eV.", "A label such as Nb1 counts that element's sites, in the structure's order.", "The formation energy is relative to bcc Nb and trigonal Se.", "r²SCAN can give a metal moments that are too large, or that the real one lacks, and can choose the wrong order."], "values": {"formation_energy_eV_per_atom": -1.043, "energy_above_hull_meV_per_atom": 0, "cohesive_energy_eV_per_atom": 5.07, "band_gap_eV": 0.0, "states_at_fermi_level_per_eV_per_atom": 0.34, "unenhanced_sommerfeld_coefficient_mJ_per_K2_per_mol_of_atoms": 0.8, "density_g_per_cm3": 6.53, "volume_Å3_per_atom": 21.45, "magnetic_order": "ferromagnetic", "kind_of_order_is_decided_in_this_method": true, "net_moment_μB_per_formula_unit": 1.48, "dimensions_of_bonding": 3, "is_polar": false, "nearest_neighbours_Å": {"Nb–Se": 2.58}, "neighbours": {"Nb1": "6 Se at 2.62 Å and 2 Nb at 3.31 Å [NbSe₆ octahedron, angles 84 to 96°]", "Nb2": "6 Se at 2.62 Å and 8 Nb (2 at 3.31 and 6 at 3.49 Å) [NbSe₆ trigonal prism]", "Nb3": "6 Se (2 at 2.58 and 4 at 2.63 Å) and 4 Nb (2 at 3.34 and 2 at 3.49 Å) [NbSe₆ trigonal prism]", "Se1": "3 Nb at 2.58 Å", "Se2": "4 Nb (2 at 2.62 and 2 at 2.63 Å)"}, "lowest_mixture_of_other_formulas": [{"formula": "Nb7Se12", "space_group": "C2/m", "share_of_atoms": 0.731, "formation_energy_eV_per_atom": -1.019, "structure_is_by_analogy": true}, {"formula": "Nb3Se4", "space_group": "P6_3/m", "share_of_atoms": 0.269, "formation_energy_eV_per_atom": -1.028, "structure_is_from": "the Materials Project"}], "energy_above_that_mixture_meV_per_atom": -22}, "structure": {"cell": {"a": 6.977, "c": 13.227}, "sites": [["Nb", "2a", 0, 0, 0], ["Nb", "2b", 0, 0, 0.25], ["Nb", "6h", 0.4931, 0.9862, 0.25], ["Se", "4f", "1/3", "2/3", 0.121], ["Se", "12k", 0.1682, 0.3364, 0.6251]], "relaxed_in": "r²SCAN", "before_relaxation": {"source": "a guess, made by putting other elements into another crystal's structure, and relaxing or resizing it with learned potentials", "space_group": "P6_3/mmc", "cell": {"a": 7.009, "c": 12.977}, "sites": [["Nb", "2a", 0, 0, 0], ["Nb", "2b", 0, 0, 0.25], ["Nb", "6h", 0.4925, 0.985, 0.25], ["Se", "4f", "1/3", "2/3", 0.1188], ["Se", "12k", 0.1684, 0.3368, 0.6226]]}}, "notes_on_the_results": {"notes": ["Through its 6 Se, Nb1 shares faces with 2 Nb, and corners with 12 Nb (Nb–Se–Nb 132°). Through its 6 Se, Nb2 shares faces with 2 Nb, and edges with 6 Nb. Through its 6 Se, Nb3 shares edges with 6 Nb, and corners with 4 Nb (Nb–Se–Nb 132°).", "Another structure of this formula, one built by analogy with a form of Nb₅S₈, in space group P312, lies 16 meV per atom above the crystal.", "The relaxed crystal is itself among the listed phases, one built by analogy with a form of Nb₄VSe₈."]}, "run_times": {"relaxation_and_ground_state": ["The learned potential PET-MAD, first guess at the structure, which DFT may not use (26 atoms): 12 s on 4 vCPUs (AMD EPYC).", "r²SCAN single point, 3 runs (26 atoms): from 15 s (75 k-points, light settings) to 34 s (32 k-points, spin-polarised) on 4 vCPUs (AMD EPYC), summing to 69 s.", "r²SCAN single point, 23 runs (spin-polarised): from 13 s (26 atoms, 75 k-points, light settings) to 2.3 min (52 atoms, 96 k-points) on 16 vCPUs (AMD EPYC), summing to 19 min.", "r²SCAN relaxation, 4 runs (spin-polarised): from 33 s (26 atoms, 81 k-points, 6 steps) to 94 s (52 atoms, 54 k-points, 4 steps) on 16 vCPUs (AMD EPYC), summing to 4.8 min.", "r²SCAN single point with band energies (26 atoms, 180 k-points, bands at 94 k-points, spin-polarised): 1.8 min on 16 vCPUs (AMD EPYC).", "Together these used 6.9 vCPU-hours."]}}